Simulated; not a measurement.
{"formula": "Sc4Ir2Pt", "space_group": "R-3m", "property": "Bader charges", "method": {"name": "r²SCAN, with Bader's analysis of the density", "program": "our DFT code", "known_error": "In our tests on over 100 crystals, our DFT code's and VASP's mean charges of an element differed by 0.01 e in the median, and by about 0.3 e at most, in perchlorates, where our DFT code's match a calculation with all the electrons."}, "notes": ["Sites are numbered by element in the order of the structure's list, and are given only where an element's atoms differ by 0.05 e or more.", "A Bader charge is not an oxidation state: in a salt it's usually smaller, and in an alloy it also counts how the atoms share the space.", "Our own script averages the atoms' charges, and gives any maximum of the density on a bond between two like atoms of a non-metal or metalloid to those atoms.", "Electrons between the atoms, as in an electride, count as an atom's unless the density has a maximum there.", "The values leave out spin–orbit coupling."], "structure": {"cell": {"a": 4.537, "c": 22.143}, "sites": [["Sc", "6c", 0, 0, 0.1281], ["Sc", "6c", 0, 0, 0.3795], ["Ir", "6c", 0, 0, 0.2513], ["Pt", "3a", 0, 0, 0]], "relaxed_in": "r²SCAN", "starting_structure": "a calculated one from the Alexandria database"}, "values": {"mean_charges_e": {"Sc": 1.57, "Ir": -2.34, "Pt": -1.61}, "charges_of_unlike_sites_e": {"Sc1": 1.54, "Sc2": 1.6}, "mean_basin_volumes_Å3": {"Sc": 11.0, "Ir": 31.9, "Pt": 23.8}}, "ground_state": {"method": "r²SCAN", "program": "our DFT code", "energy_above_hull_meV_per_atom": 8, "magnetic_order": "none"}, "run_times": {"this_property": ["Our DFT code, r²SCAN single point with Bader charges (7 atoms, 864 k-points): 17 s on 4 vCPUs (AMD EPYC)."]}}